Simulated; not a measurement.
{"formula": "Eu2B5O9Br", "space_group": "Pnn2", "property": "relaxed structure and formation energy", "method": {"name": "r²SCAN", "program": "dft", "known_error": "On oxides and halides in our tests, it missed measured formation enthalpies by 0.07 eV per atom and volumes by 1% on average. Its competing phases and elements may have used any of our builds. Put on one zero, their energies agreed within 0.13 meV per atom in nine of ten, but about one magnetic run in fifty ended in another state."}, "notes": ["The hull is built from a list of measured and predicted phases of these elements, in the same method. Most of those were relaxed by a learned potential and then loosely by DFT, which in a few left the potential's cell as it was.", "A label such as Eu1 counts that element's sites, in the structure's order.", "Our list of phases has no other structure of this formula, so none was compared.", "r²SCAN can make the volume of a compound of divalent Eu 5% too small.", "r²SCAN can choose the wrong magnetic order, or give one to a crystal that really has none."], "values": {"formation_energy_eV_per_atom": -2.793, "energy_above_hull_meV_per_atom": 0, "cohesive_energy_eV_per_atom": 6.45, "band_gap_eV": 1.16, "gap_is_direct": true, "least_direct_gap_eV": 1.16, "density_g_per_cm3": 4.55, "volume_Å3_per_atom": 12.48, "magnetic_order": "ferromagnetic", "kind_of_order_is_decided_in_this_method": true, "net_moment_μB_per_formula_unit": 14.0, "dimensions_of_bonding": 3, "is_polar": true, "nearest_neighbours_Å": {"B–O": 1.36, "Eu–O": 2.53, "Eu–Br": 3.01}, "neighbours": {"Eu1 and Eu2": "7 O at 2.53 to 3.06 Å and 2 Br at 3.01 to 3.10 Å [more O from 3.60 Å]", "B1 and B5": "3 O at 1.36 to 1.39 Å", "B2, B3 and B4": "4 O at 1.44 to 1.52 Å", "O1, O2, O5 and O8": "2 B at 1.36 to 1.50 Å (117 to 135° apart) and 1 Eu at 2.53 to 2.66 Å", "O3, O4 and O7": "2 B at 1.37 to 1.52 Å (116 to 129° apart) and 2 Eu at 2.54 to 2.85 Å", "O6 and O9": "2 B at 1.39 to 1.49 Å (122 to 123° apart) and 2 Eu (1 at 2.60 and 1 at 3.03 to 3.06 Å)", "Br1": "4 Eu at 3.01 Å", "Br2": "4 Eu (2 at 3.07 and 2 at 3.10 Å)"}, "shortest_distances_of_other_pairs_Å": {"Eu–B": 3.09, "Eu–Eu": 3.99}, "lowest_mixture_of_other_formulas": [{"formula": "EuB4O7", "space_group": "Pmn2_1", "share_of_atoms": 0.84, "formation_energy_eV_per_atom": -2.792, "structure_is_from": "the Materials Project"}, {"formula": "EuBr2", "space_group": "P4/n", "share_of_atoms": 0.083, "formation_energy_eV_per_atom": -2.324, "structure_is_from": "the Materials Project"}, {"formula": "Eu6(BO3)4Br", "space_group": "P6_3mc", "share_of_atoms": 0.076, "formation_energy_eV_per_atom": -3.069, "structure_is_from": "OQMD"}, {"formula": "EuB6", "space_group": "Pm-3m", "share_of_atoms": 0.001, "formation_energy_eV_per_atom": -0.55, "structure_is_from": "the Materials Project"}], "energy_above_that_mixture_meV_per_atom": -22}, "measured": ["Measured: density 4.53 g/cm³ (single crystal, measured density).", "Measured: volume 12.48 Å³/atom (diffraction)."], "structure": {"cell": {"a": 11.377, "b": 11.508, "c": 6.48}, "sites": [["Eu", "4c", 0.0519, 0.2454, 0], ["Eu", "4c", 0.2376, 0.4665, 0.3444], ["B", "4c", 0.0015, 0.7502, 0.4687], ["B", "4c", 0.1734, 0.7248, 0.6963], ["B", "4c", 0.2006, 0.813, 0.3444], ["B", "4c", 0.2212, 0.2048, 0.5282], ["B", "4c", 0.2365, 0.0358, 0.3054], ["O", "4c", 0.0459, 0.715, 0.6533], ["O", "4c", 0.0725, 0.7924, 0.3158], ["O", "4c", 0.1158, 0.2622, 0.4249], ["O", "4c", 0.1799, 0.7535, 0.9143], ["O", "4c", 0.2125, 0.0763, 0.4977], ["O", "4c", 0.2282, 0.2214, 0.7479], ["O", "4c", 0.228, 0.8148, 0.5662], ["O", "4c", 0.2319, 0.9231, 0.244], ["O", "4c", 0.2318, 0.6122, 0.65], ["Br", "2a", 0, 0, 0.8669], ["Br", "2b", 0, 0.5, 0.1278]], "relaxed_in": "r²SCAN", "before_relaxation": {"source": "a calculated one from the Materials Project", "space_group": "Pnn2", "cell": {"a": 11.497, "b": 11.625, "c": 6.545}, "sites": [["Eu", "4c", 0.0493, 0.245, 0], ["Eu", "4c", 0.2379, 0.4669, 0.3436], ["B", "4c", 0.003, 0.7507, 0.4706], ["B", "4c", 0.1751, 0.7248, 0.6965], ["B", "4c", 0.2016, 0.8132, 0.3451], ["B", "4c", 0.2197, 0.2054, 0.5287], ["B", "4c", 0.2364, 0.036, 0.3072], ["O", "4c", 0.0476, 0.7162, 0.6551], ["O", "4c", 0.0738, 0.7918, 0.3172], ["O", "4c", 0.1139, 0.2612, 0.4272], ["O", "4c", 0.1823, 0.7546, 0.9135], ["O", "4c", 0.2128, 0.0769, 0.4991], ["O", "4c", 0.227, 0.2228, 0.7476], ["O", "4c", 0.23, 0.814, 0.5662], ["O", "4c", 0.2313, 0.9237, 0.2463], ["O", "4c", 0.2316, 0.6116, 0.6513], ["Br", "2a", 0, 0, 0.8666], ["Br", "2b", 0, 0.5, 0.1287]]}}, "notes_on_the_results": {"notes": ["DFT reaches this structure both by itself and after a learned potential has taken the relaxation's first steps. No distortion of lower symmetry was looked for, except any that an order of spins or orbitals brings, so the crystal may be unstable against one.", "Through its 7 O and 2 Br, each Eu shares faces with 2 Eu, edges with 1 Eu and 4 B, and corners with 3 Eu and 6 B. Through its 3 to 4 O, each B shares edges with 1 to 3 Eu, and corners with 1 to 4 Eu and 3 to 4 B (B–O–B 116 to 135°).", "The formation energy is relative to distorted bcc Eu (antiferromagnetic in r²SCAN), α-rhombohedral B, O₂ molecules and solid Br₂.", "The relaxed crystal is itself among the listed phases, one from the Materials Project, and the Materials Project or the COD lists a sample in its space group.", "The band gap is direct, at Γ. Both edges of the gap belong to the majority spin. r²SCAN puts europium's filled 4f states too high, so the real gap may be much wider than r²SCAN's."]}, "run_times": {"relaxation_and_ground_state": ["The learned potential PET-OMat, first guess at the structure, which DFT may not use (68 atoms): 23 s on 4 vCPUs (AMD EPYC).", "r²SCAN single point, 58 runs (spin-polarised): from 24 s (68 atoms, 12 k-points, light settings) to 2.1 min (68 atoms, 54 k-points) on 16 vCPUs, summing to 38 min.", "r²SCAN relaxation, 2 runs (68 atoms, 12 k-points, spin-polarised): 64 s (5 steps) and 71 s (7 steps) on 16 vCPUs (AMD EPYC).", "r²SCAN single point with band energies, 2 runs (68 atoms, 54 k-points, spin-polarised): 92 s (bands at 4 k-points) and 2.9 min (bands at 47 k-points) on 16 vCPUs (AMD EPYC).", "Together these used 12 vCPU-hours."]}}